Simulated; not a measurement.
{"formula": "LiGaO2", "space_group": "Pna2_1", "property": "the gap and the moments in a hybrid functional", "method": {"name": "a hybrid functional, starting from the crystal as relaxed in r²SCAN", "program": "dft", "settings": {"hybrid": "r2SCAN0"}, "run_in": "r²SCAN0", "as_run": ["The DFT code calculated the crystal as relaxed in r²SCAN, with no atom moved, in r²SCAN0, which has 25% exact exchange at every range, with the rest of exchange and correlation from r²SCAN."], "in_general": "Bands and any moments are made self-consistent in the hybrid from the ground state's magnetic order, with atoms held and without spin–orbit coupling. The less a crystal screens, the more exact exchange it needs. In our tests against 125 nonmagnetic solids' measured gaps, HSE06 was mostly nearer where PBE0 gave under 5 eV, which averaged 0.5 too wide. PBE0 was nearer above. Beyond 6.5 eV both fell short. The DFT code gives the levels and the moments, and our own scripts find the band edges among them."}, "notes": ["The DFT code calculated the crystal as relaxed in r²SCAN, with no atom moved, in r²SCAN0, which has 25% exact exchange at every range, with the rest of exchange and correlation from r²SCAN."], "structure": {"cell": {"a": 5.394, "b": 6.35, "c": 5.007}, "sites": [["Li", "4a", 0.0821, 0.1243, 0], ["Ga", "4a", 0.0828, 0.6261, -0.0042], ["O", "4a", 0.07, 0.6133, 0.6258], ["O", "4a", 0.0911, 0.1374, 0.6053]], "relaxed_in": "r²SCAN", "starting_structure": "a measured one from the Crystallography Open Database"}, "values": {"band_gap_by_r²SCAN0_in_eV": 6.19}, "notes_on_the_results": {"notes": ["Band gap (r²SCAN0): 6.19 eV, direct, at Γ. r²SCAN's own gap is 3.97 eV, and direct."]}, "run_times": {"this_calculation": ["r²SCAN0 single point with band energies (16 atoms, 36 k-points, bands at 4 k-points): 47 s on 16 vCPUs (Intel Xeon)."]}}